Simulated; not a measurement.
{"formula": "AgHg2AlS4", "space_group": "I-42m", "property": "point defect", "of": {"defect": "La on Hg's site"}, "method": {"name": "HSE06 supercell at one k-point, with the atoms held where r²SCAN left them after a search in PBEsol, and corrected for its size", "program": "VASP 6.6.1, with our DFT code for the band gap and the permittivities, and pydefect 0.10.1 for the correction", "known_error": "Twenty donors' levels were 0.13 eV from measured ones on average, but the eight deeper than 0.1 eV were 0.3 off and the worst 1.2."}, "notes": ["Charges from +1 to −1 were calculated, in a supercell of 48 atoms whose images lie 10.8 Å apart. There, at one mean-value k-point, away from Γ, VASP relaxed eight defect structures with PBEsol, and then, with r²SCAN, the best at each charge that the defect held. A relaxation stops, often at its first step in the second functional, once it is predicted to gain under 4 meV more in the first or 8 meV in the second, and that gain is counted. One that runs out of steps may have up to 50 meV left. The size correction (after Kumagai and Oba) uses a static permittivity of 12.3 to 17.8 by axis.", "Only the nearest neighbours are listed, so longer bonds may be left out.", "A shallow level's depth isn't the hybrid's own, since the model takes its mass and permittivity from the study in r²SCAN.", "The remaining notes are on the crystal's structure and ground state.", "r²SCAN puts Cu's and Ag's filled d levels too high, so such a compound's gap is typically 0.6 to 1.1 eV too narrow, and can close."], "caution": "Some of these results are doubtful; see the notes after them.", "values": {"host_band_gap_eV": 1.57, "stable_charges": [1, 0], "transition_levels": [{"charges": "+1/0", "above_valence_band_eV": 1.57, "below_conduction_band_eV": 0.0, "kind": "shallow donor"}]}, "structure": {"cell": {"a": 5.837, "c": 11.056}, "sites": [["Ag", "2a", 0, 0, 0], ["Hg", "4d", 0, 0.5, 0.25], ["Al", "2b", 0, 0, 0.5], ["S", "8i", 0.2283, 0.2283, 0.3865]], "relaxed_in": "r²SCAN", "starting_structure": "a calculated one, made by putting other elements into a structure from the Materials Project or the Crystallography Open Database and relaxing it with the learned potential PET-OMat"}, "ground_state": {"method": "r²SCAN", "program": "our DFT code", "energy_above_hull_meV_per_atom": 22, "magnetic_order": "none"}, "notes_on_the_results": {"notes": ["VASP then ran HSE06 on two of the defect's structures and on the perfect cell, with the atoms held. Those are the states that were stable in r²SCAN or might become so, with any other spin that lay lowest in PBEsol but that neither of the two could hold, and the hybrid hasn't tested any other charge. The valence-band top is the perfect cell's highest level, moved by r²SCAN's step from its k-point to the true top, and the gap of 1.6 eV is HSE06's by our DFT code. These values leave out spin–orbit coupling, which narrows the ground state's gap by 0.03 eV.", "As the Fermi level rises through the gap, the defect's charge goes from +1 to 0. (+1/0) is shallow: no deeper state of its electron was found, and a hydrogen-like model with a calculated band mass of 0.16 free-electron masses binds it by under 0.01 eV. No negative state was found to be stable in the gap.", "Counting from the valence-band top, the study from r²SCAN's energies, in the same gap, has (+1/0) shallow, under 0.01 eV from the conduction-band bottom by a hydrogen-like model.", "At a charge of +1, it has 4 S at 2.74 Å, where Hg had 4 S at 2.56 Å.", "In HSE06 some of the charge is in a band at a charge of 0, so that state is left out.", "Where La has a partly filled d or f shell, its levels are less sure, since its structures and spins come from semilocal functionals, and a hybrid too can misplace such a shell. At a charge of −1 the extra electrons spread widely from each of the search's usual starting structures that settled in PBEsol, whose conduction band lies too low. So three distorted starting structures were relaxed again at a k-point where that band lies 0.63 eV higher. None gave a settled structure with those electrons localised in the gap. A DX centre isn't ruled out.", "These further numbers aren't settled. A state at a charge of 0 isn't counted, since some of the charge is in a band. If it is counted, then by HSE06's own states, at +1 and 0, (+1/0) lies 0.80 eV inside the conduction band. The energy of so spread an electron depends on the cell. At its one k-point, the perfect crystal's lowest empty level lies 0.98 eV above the conduction-band bottom, and the electron gains up to 0.12 eV by exchange with itself."]}, "run_times": {"this_property": ["Our DFT code, HSE06 single point with band energies (8 atoms, 75 k-points, bands at 2 k-points): 39 s on 16 vCPUs (AMD EPYC).", "Our DFT code, r²SCAN single point with band energies (8 atoms, 5×5×5 k-mesh, bands at 4 k-points): 10 s on 4 vCPUs (AMD EPYC).", "Our DFT code, r²SCAN DFPT Γ-point phonons, permittivity and Born charges with their ground state (8 atoms, 147 k-points, 8×8×8 k-mesh for the density and further k-points of its own for the field's response): 38 s on 16 vCPUs (AMD EPYC).", "Our DFT code, r²SCAN DFPT Γ-point phonons with their ground state (8 atoms, 432 k-points): 45 s on 16 vCPUs (AMD EPYC).", "pydefect, finite-size charge corrections, 8 runs: 2 to 3 s each on 4 vCPUs, summing to 18 s.", "Its runs, timed or not, include those on the perfect crystal, and the semilocal search for the defect's structures."]}}